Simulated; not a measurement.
{"formula": "La4Cu3O4S4", "space_group": "I-42m", "property": "magnetic ground state among collinear orders", "method": {"name": "r²SCAN", "program": "dft", "known_error": "On metals with no moment on V to Ni or in an f shell in our tests, it told rightly whether a magnet has a net moment or is an antiferromagnet in 4 of 7, gave moments to 7 of 18 that have no magnetic order, and made weak magnets' moments several times too large. Its competing phases and elements may have used any of our builds. Put on one zero, their energies agreed within 0.13 meV per atom in nine of ten, but about one magnetic run in fifty ended in another state."}, "notes": ["r²SCAN binds monovalent Cu in oxides too weakly against divalent Cu and the metal, by about 0.1 eV for each Cu atom in our test against measurement. So it makes Cu₂O unstable against CuO and Cu, though the real one is stable."], "values": {"magnetic_order": "none", "kind_of_order_is_decided_in_this_method": true, "net_moment_μB_per_formula_unit": 0.0}, "structure": {"cell": {"a": 5.663, "c": 16.633}, "sites": [["La", "8i", 0.2491, 0.2491, 0.1745], ["Cu", "2a", 0, 0, 0], ["Cu", "4c", 0, 0.5, 0], ["O", "4d", 0, 0.5, 0.25], ["O", "4e", 0, 0, 0.2511], ["S", "8i", 0.2459, 0.2459, 0.9241]], "relaxed_in": "r²SCAN", "starting_structure": "a calculated one, made by putting other elements into a structure from the Materials Project or the Crystallography Open Database and relaxing it with the learned potential PET-OMat"}, "ground_state": {"method": "r²SCAN", "program": "dft", "energy_above_hull_meV_per_atom": 11}, "notes_on_the_results": {"notes": ["No lower state came from starting with parallel spins."]}}